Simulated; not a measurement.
{"formula": "SrZn2Ge2", "space_group": "I4/mmm", "property": "Bader charges", "method": {"name": "r²SCAN, with Bader's analysis of the density", "program": "our DFT code", "known_error": "In our tests on over 100 crystals, our DFT code's and VASP's mean charges of an element differed by 0.01 e in the median, and by about 0.3 e at most, in perchlorates, where our DFT code's match a calculation with all the electrons."}, "notes": ["A Bader charge is not an oxidation state: in a salt it's usually smaller, and in an alloy it also counts how the atoms share the space.", "Our own script averages the atoms' charges, and gives any maximum of the density on a bond between two like atoms of a non-metal or metalloid to those atoms.", "Electrons between the atoms, as in an electride, count as an atom's unless the density has a maximum there."], "structure": {"cell": {"a": 4.393, "c": 10.499}, "sites": [["Sr", "2a", 0, 0, 0], ["Zn", "4d", 0, 0.5, 0.25], ["Ge", "4e", 0, 0, 0.3795]], "relaxed_in": "r²SCAN", "starting_structure": "a calculated one from the Materials Project"}, "values": {"mean_charges_e": {"Sr": 1.4, "Zn": 0.12, "Ge": -0.82}, "mean_basin_volumes_Å3": {"Sr": 18.9, "Zn": 16.7, "Ge": 24.4}}, "ground_state": {"method": "r²SCAN", "program": "our DFT code", "energy_above_hull_meV_per_atom": 0, "magnetic_order": "none"}, "run_times": {"this_property": ["Our DFT code, r²SCAN single point with Bader charges (5 atoms, 864 k-points): 10 s on 4 vCPUs (AMD EPYC)."]}}